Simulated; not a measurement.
{"formula": "Ti3RhIrIn3", "space_group": "P-6", "property": "relaxed structure and formation energy", "method": {"name": "r²SCAN", "program": "dft", "known_error": "On alloys and other crystals with few anions or none in our tests, it missed measured formation enthalpies by 0.05 eV per atom and volumes by 1.5% on average. Its competing phases and elements may have used any of our builds. Put on one zero, their energies agreed within 0.13 meV per atom in nine of ten, but about one magnetic run in fifty ended in another state."}, "notes": ["A learned potential took the relaxation's first steps, and DFT finished it. No distortion of lower symmetry was looked for, except any that an order of spins or orbitals brings, so the crystal may be unstable against one.", "The values with spin–orbit coupling rest on a further run, with no atom moved. All the others leave it out.", "The hull is built from a list of measured and predicted phases of these elements, in the same method. Most of those were relaxed by a learned potential and then loosely by DFT, which in a few left the potential's cell as it was.", "In our tests the cohesive energies of 22 transition metals missed by 0.4 eV per atom on average, and a compound carries its elements' errors in proportion.", "The states at the Fermi level are averaged over about 0.1 eV.", "The formation energy is relative to ω-Ti (lower in r²SCAN than its usual form), fcc Rh, fcc Ir and tetragonal In.", "Our list of phases has no other structure of this formula, so none was compared."], "structure": {"cell": {"a": 7.316, "c": 3.042}, "sites": [["Ti", "3j", 0.086, 0.3356, 0], ["Rh", "1b", 0, 0, 0.5], ["Ir", "1d", "1/3", "2/3", 0.5], ["In", "3k", 0.4289, 0.3297, 0.5]], "relaxed_in": "r²SCAN", "before_relaxation": {"source": "a calculated one from the Open Quantum Materials Database", "space_group": "P-6", "cell": {"a": 7.347, "c": 3.051}, "sites": [["Ti", "3j", 0.0847, 0.3352, 0], ["Rh", "1b", 0, 0, 0.5], ["Ir", "1d", "1/3", "2/3", 0.5], ["In", "3k", 0.4288, 0.3307, 0.5]]}}, "values": {"formation_energy_eV_per_atom": -0.587, "energy_above_hull_meV_per_atom": 0, "cohesive_energy_eV_per_atom": 4.81, "band_gap_eV": 0.0, "states_at_fermi_level_per_eV_per_atom": 0.33, "unenhanced_sommerfeld_coefficient_mJ_per_K2_per_mol_of_atoms": 0.78, "density_g_per_cm3": 9.23, "volume_Å3_per_atom": 17.62, "magnetic_order": "none", "formation_energy_with_spin_orbit_eV_per_atom": -0.587, "band_gap_with_spin_orbit_eV": 0.0, "states_at_fermi_level_with_spin_orbit_per_eV_per_atom": 0.33, "dimensions_of_bonding": 3, "is_polar": false, "nearest_neighbours_Å": {"Ti–Ir": 2.66, "Ti–Rh": 2.68, "Rh–In": 2.85}, "neighbours": {"Ti": "2 Ir at 2.66 Å, 2 Rh at 2.68 Å, 6 In (2 at 2.95, 2 at 3.05 and 2 at 3.07 Å) and 2 Ti at 3.04 Å", "Rh": "6 Ti at 2.68 Å, 3 In at 2.85 Å and 2 Rh at 3.04 Å", "Ir": "6 Ti at 2.66 Å, 3 In at 2.88 Å and 2 Ir at 3.04 Å", "In": "1 Rh at 2.85 Å, 1 Ir at 2.88 Å, 6 Ti (2 at 2.95, 2 at 3.05 and 2 at 3.07 Å) and 4 In (2 at 2.99 and 2 at 3.04 Å)"}, "lowest_mixture_of_other_formulas": [{"formula": "Ti3Ir2In3", "space_group": "P-62m", "share_of_atoms": 0.5, "formation_energy_eV_per_atom": -0.617, "structure_is_by_analogy": true}, {"formula": "Ti3Rh2In3", "space_group": "P-62m", "share_of_atoms": 0.5, "formation_energy_eV_per_atom": -0.554, "structure_is_from": "the Materials Project"}], "energy_above_that_mixture_meV_per_atom": -1}, "notes_on_the_results": {"notes": ["No lower state came from starting with parallel or opposed spins."]}, "run_times": {"relaxation_and_ground_state": ["The learned potential PET-MAD, first guess at the structure, which DFT may not use (8 atoms): 9 s on 4 vCPUs (Intel Xeon).", "r²SCAN single point, 7 runs (8 atoms): from 10 s (300 k-points, light settings) to 23 s (784 k-points) on 4 vCPUs (AMD EPYC), summing to 2.0 min.", "r²SCAN single point, 5 runs (spin-polarised, light settings): from 12 s (16 atoms, 150 k-points) to 40 s (16 atoms, 216 k-points) on 16 vCPUs (AMD EPYC), summing to 2.3 min.", "r²SCAN relaxation (8 atoms, 300 k-points, 5 steps): 24 s on 4 vCPUs (AMD EPYC).", "r²SCAN single point with band energies (8 atoms, 351 k-points, bands at 196 k-points): 15 s on 16 vCPUs (AMD EPYC).", "r²SCAN single point with density of states (8 atoms, 160 k-points, 1,280-point k-mesh for the density of states): 17 s on 4 vCPUs (AMD EPYC).", "r²SCAN+SOC single point with density of states (8 atoms, 160 k-points, 1,280-point k-mesh for the density of states): 25 s on 16 vCPUs (AMD EPYC).", "Together these used 59 vCPU-minutes."]}}